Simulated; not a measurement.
{"formula": "HfIrGa2", "space_group": "Cmcm", "property": "Bader charges", "method": {"name": "r²SCAN, with Bader's analysis of the density", "program": "our DFT code", "known_error": "In our tests on over 100 crystals, our DFT code's and VASP's mean charges of an element differed by 0.01 e in the median, and by about 0.3 e at most, in perchlorates, where our DFT code's match a calculation with all the electrons."}, "notes": ["A Bader charge is not an oxidation state: in a salt it's usually smaller, and in an alloy it also counts how the atoms share the space.", "Our own script averages the atoms' charges, and gives any maximum of the density on a bond between two like atoms of a non-metal or metalloid to those atoms.", "Electrons between the atoms, as in an electride, count as an atom's unless the density has a maximum there.", "The values leave out spin–orbit coupling."], "structure": {"cell": {"a": 4.208, "b": 9.636, "c": 6.463}, "sites": [["Hf", "4c", 0, 0.0851, 0.25], ["Ir", "4c", 0, 0.7976, 0.25], ["Ga", "8f", 0, 0.3708, 0.0485]], "relaxed_in": "r²SCAN", "starting_structure": "a calculated one from the Alexandria database"}, "values": {"mean_charges_e": {"Hf": 1.72, "Ir": -1.79, "Ga": 0.03}, "mean_basin_volumes_Å3": {"Hf": 14.2, "Ir": 22.5, "Ga": 14.4}}, "ground_state": {"method": "r²SCAN", "program": "our DFT code", "energy_above_hull_meV_per_atom": 49, "magnetic_order": "none"}, "notes_on_the_results": {"notes": ["The remaining notes are on the crystal's structure and ground state.", "The crystal lies 49 meV per atom above another structure of this formula, one built by analogy with a form of HfRhGa₂, in space group I4mm."]}, "run_times": {"this_property": ["Our DFT code, r²SCAN single point with Bader charges (8 atoms, 750 k-points): 36 s on 4 vCPUs (AMD EPYC)."]}}